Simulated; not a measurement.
{"material": "amorphous SiO₂/largely crystalline HfO₂ with an oxide layer of 50% Dy and 50% Lu", "family": "dipole layers between amorphous silica and largely crystalline hafnia", "design": {"dopant": "Lu", "codopant": "Dy", "share": 50}, "added_cations_1e14_per_cm2": {"Dy": 3.63, "Lu": 3.63}, "method": "Learned potentials made this structure. NEP89 quenched the two films, and PET-MAD relaxed them, and then, with every mass set to 25 u, melted the middle of the stack at 5000 K, held it at 3200 K for 4.5 ps, cooled it to 1400 K in 9 ps and then to 100 K, and relaxed it. r²SCAN in our DFT code at 500 eV (PAW, Γ point, dipole correction) then relaxed it for up to 12 steps, towards 0.12 eV/Å. Atoms tagged 0 stayed where the potentials put them, and those tagged 2 moved as one body. The undoped stacks' and crystalline oxides' values were calculated beforehand in our DFT code, with the same PAW files. A threshold shift is the vacuum step of a blank, which is the same stack with a layer of HfO₂, less this stack's. The learned potential is poor for open 4f shells, so it melted Y in place of Dy, and only the DFT relaxation tells the two apart. There Dy is trivalent, with its 4f electrons held in the core, so their levels are left out of the gap.", "check_against_measurements": "This method missed its check: for six elements, differences between mean shifts were 0.32 V off, where 0.25 was allowed and predicting no change gives 0.44. That supports a large change's direction, and not its size. The other quantities are unchecked. Measured with Dy alone, in other stacks: about −0.25 V from a 1 nm cap, of which an unknown share reached the interface (Van Elshocht et al., Journal of Vacuum Science and Technology B 27, 209, 2009). No measured shift was compared for Lu.", "limits": "There is no silicon channel, gate metal or fixed charge, and the layer was put at the interface by hand. The potentials have no explicit long-range electrostatics. PET-MAD's energies favour large dipoles more than r²SCAN's do, so it probably exaggerates differences between layers. The slab's free faces can set its gap. The melt's height is fixed by an assumed volume for each oxide, which the added thickness mostly repeats.", "note": "This is one small glass. Its step scatters from glass to glass by 0.6 to 1.2 V, depending on the layer, so only the mean of many is a prediction. A state's shares are as our DFT code divides it among the atoms, and another division would give other shares.", "caution": "Some of these results are doubtful; see the notes after them.", "zero_of_the_shifts": "The blank only adds HfO₂ to HfO₂, which should shift nothing, yet its vacuum step lies 0.26 ± 0.05 V from that of the stack with no layer, for an unknown cause. So the zero of these shifts is unsure by about that much, and those from the blank were mostly more negative than the measured ones.", "threshold_shift_of_all_cells_V": {"mean": -0.386, "standard_error": 0.072, "cells": 128, "mean_from_the_stack_with_no_layer": -0.121}, "r2SCAN": {"vacuum_step_hafnia_less_silica_eV": -1.192, "slab_gap_eV": 4.311, "highest_filled_state_shares": {"O": 0.88, "Si": 0.01, "Hf": 0.02, "Dy": 0.01, "Lu": 0.08}, "lowest_empty_state_shares": {"O": 0.38, "Si": 0.0, "Hf": 0.62, "Dy": 0.0, "Lu": 0.0}, "threshold_shift_V": 0.645, "largest_force_left_eV_per_angstrom": 0.862, "dopants": {"Dy": {"effective_coordination_number": 5.56, "oxygen_bond_angstrom": 2.298, "share_of_its_oxygens_on_Si": 0.57, "share_of_its_oxygens_on_Hf": 0.43}, "Lu": {"effective_coordination_number": 6.22, "oxygen_bond_angstrom": 2.274, "share_of_its_oxygens_on_Si": 0.48, "share_of_its_oxygens_on_Hf": 0.65}}, "Si_O_Si_bridges": 40, "oxygens_on_one_Si": 16, "O_O_bonds": 0}, "structure_from_the_learned_potentials": {"cell_angstrom": [10.5, 10.5, 29.0], "elements": "O O Si Si O O O O O Si O O O Si Si Si O O Si O Si O O Si O Si O Si O O O O O O O Si Si O Si O Si Si Si O O O Si Si O Si O O O O Si O O Si O O O O O O Si O O O O O Si O Hf O O O O Hf Hf Hf O O O O O Hf O Hf O Hf O O O O Hf Hf O O Hf O O O Hf Hf Hf O O O O Hf O O Hf O O Hf Hf O O O O O O O O Hf O Hf O O O O Hf O O O Hf Hf O Hf O O Hf O O Dy Lu O Dy O O O Lu O Lu Lu O O O O Dy O Dy O", "tags": "01011100010100111110101100111011011000000010000101000001101110110101001122121222111121212111222212121112122211222112112212211112111212212221121211111111111111111111", "positions_angstrom": [[4.548, 9.423, 6.204], [9.892, 3.54, 9.23], [1.286, 8.733, 8.813], [0.536, 2.478, 9.729], [5.938, 5.824, 14.73], [3.662, 0.869, 10.674], [8.358, 1.677, 8.375], [8.595, 7.397, 7.668], [8.01, 4.345, 7.48], [3.987, 6.448, 10.184], [7.079, 8.586, 5.715], [10.44, 1.377, 10.737], [4.397, 6.359, 8.591], [4.321, 5.8, 7.095], [6.202, 9.934, 14.629], [1.052, 8.943, 11.9], [8.823, 8.896, 9.7], [8.836, 5.967, 12.998], [9.298, 6.869, 11.749], [0.946, 1.65, 8.357], [9.368, 7.468, 9.073], [2.76, 8.645, 8.126], [5.973, 1.3, 9.607], [3.304, 6.49, 17.558], [8.089, 6.135, 5.488], [7.242, 4.876, 6.135], [6.226, 9.184, 10.811], [4.424, 1.854, 9.698], [5.778, 0.899, 14.06], [6.336, 0.711, 5.233], [3.756, 7.925, 10.66], [2.618, 5.615, 10.554], [6.229, 2.314, 7.272], [3.341, 2.858, 15.68], [1.058, 4.923, 12.811], [0.662, 1.818, 6.746], [0.393, 9.435, 6.139], [3.767, 2.085, 8.206], [6.037, 2.273, 5.674], [2.039, 2.406, 6.17], [8.977, 3.139, 7.943], [6.831, 1.205, 8.272], [9.634, 0.815, 11.977], [0.237, 0.528, 5.84], [6.647, 10.227, 7.651], [4.456, 2.57, 5.533], [3.451, 2.866, 6.789], [7.779, 9.284, 10.9], [1.895, 8.942, 5.697], [2.061, 4.525, 11.624], [9.952, 2.892, 6.661], [6.951, 3.549, 5.163], [3.434, 4.455, 7.071], [9.718, 8.455, 5.545], [8.378, 7.651, 6.08], [4.687, 3.343, 10.311], [1.605, 3.298, 10.634], [3.227, 8.516, 6.552], [8.193, 0.257, 11.464], [0.29, 7.496, 11.913], [9.041, 9.254, 16.778], [3.613, 6.975, 6.224], [5.934, 3.707, 12.808], [5.169, 5.724, 11.143], [6.135, 9.835, 6.154], [9.014, 6.356, 10.234], [0.512, 7.299, 8.99], [10.414, 9.979, 12.582], [0.296, 9.447, 7.752], [5.799, 5.492, 6.529], [4.938, 4.184, 11.639], [1.324, 9.358, 10.334], [1.426, 0.103, 22.308], [5.26, 8.857, 21.828], [6.647, 7.079, 20.22], [0.057, 0.106, 23.78], [1.211, 7.22, 20.265], [9.263, 1.852, 23.408], [1.425, 7.103, 22.306], [9.263, 8.851, 23.41], [3.481, 4.149, 12.5], [8.441, 1.053, 15.717], [8.761, 3.968, 15.179], [9.383, 1.78, 13.216], [5.306, 7.106, 23.786], [7.251, 5.213, 19.718], [8.117, 0.102, 23.836], [2.504, 3.659, 17.293], [2.538, 1.853, 22.024], [0.409, 5.487, 19.658], [7.088, 5.761, 17.804], [1.363, 9.215, 18.014], [0.058, 7.105, 23.781], [8.117, 3.603, 23.835], [4.01, 8.851, 23.412], [6.674, 7.103, 22.313], [6.928, 8.919, 18.302], [0.01, 5.358, 21.823], [8.188, 7.621, 17.508], [7.786, 1.853, 22.024], [8.241, 6.75, 15.634], [6.453, 0.085, 20.238], [9.637, 9.73, 14.89], [1.425, 3.603, 22.307], [5.421, 8.728, 19.625], [8.117, 7.102, 23.837], [5.306, 0.104, 23.785], [7.786, 5.354, 22.023], [6.363, 1.599, 17.994], [7.198, 4.93, 15.974], [7.788, 8.852, 22.024], [5.306, 3.604, 23.787], [4.01, 5.352, 23.413], [9.089, 4.693, 19.47], [1.027, 3.579, 20.091], [4.01, 1.851, 23.413], [7.938, 0.382, 17.632], [0.902, 4.13, 16.118], [0.011, 8.857, 21.824], [5.26, 5.357, 21.829], [3.354, 0.036, 16.484], [0.057, 3.604, 23.779], [2.865, 3.604, 23.835], [6.191, 10.147, 16.227], [1.225, 1.927, 17.91], [5.32, 1.676, 19.683], [3.788, 2.248, 18.367], [6.675, 0.102, 22.313], [4.117, 10.338, 19.401], [4.198, 7.403, 18.592], [9.633, 7.251, 18.795], [2.865, 0.102, 23.835], [2.536, 0.304, 18.254], [0.01, 1.858, 21.822], [2.539, 8.853, 22.02], [1.265, 0.263, 20.116], [9.262, 5.352, 23.409], [6.674, 3.603, 22.313], [5.259, 1.858, 21.829], [10.425, 1.808, 19.566], [6.384, 3.493, 20.142], [2.864, 7.102, 23.834], [0.188, 8.926, 19.563], [2.538, 5.353, 22.022], [7.696, 9.368, 14.216], [2.217, 9.065, 15.256], [4.4, 4.336, 14.611], [2.782, 7.288, 16.269], [7.426, 2.392, 13.926], [9.145, 2.096, 18.025], [8.208, 8.096, 11.994], [6.066, 3.296, 15.57], [10.224, 2.267, 16.109], [9.313, 10.436, 19.292], [7.068, 7.317, 13.732], [4.952, 1.489, 16.326], [0.212, 8.049, 14.816], [4.004, 5.104, 16.902], [2.042, 5.567, 18.294], [2.32, 9.092, 12.888], [10.451, 5.628, 14.548], [5.288, 8.786, 13.903], [4.326, 9.6, 11.722], [0.643, 0.366, 15.4]]}, "structure_after_r2SCAN": {"cell_angstrom": [10.5, 10.5, 29.0], "elements": "O O Si Si O O O O O Si O O O Si Si Si O O Si O Si O O Si O Si O Si O O O O O O O Si Si O Si O Si Si Si O O O Si Si O Si O O O O Si O O Si O O O O O O Si O O O O O Si O Hf O O O O Hf Hf Hf O O O O O Hf O Hf O Hf O O O O Hf Hf O O Hf O O O Hf Hf Hf O O O O Hf O O Hf O O Hf Hf O O O O O O O O Hf O Hf O O O O Hf O O O Hf Hf O Hf O O Hf O O Dy Lu O Dy O O O Lu O Lu Lu O O O O Dy O Dy O", "tags": "01011100010100111110101100111011011000000010000101000001101110110101001122121222111121212111222212121112122211222112112212211112111212212221121211111111111111111111", "positions_angstrom": [[4.548, 9.423, 6.204], [9.891, 3.527, 9.236], [1.286, 8.733, 8.813], [0.497, 2.433, 9.739], [5.403, 5.568, 14.119], [3.663, 0.974, 10.683], [8.358, 1.677, 8.375], [8.595, 7.397, 7.668], [8.01, 4.345, 7.48], [3.986, 6.4, 10.175], [7.079, 8.586, 5.715], [10.338, 1.279, 10.641], [4.397, 6.359, 8.591], [4.321, 5.8, 7.095], [5.743, 9.548, 14.291], [1.007, 8.792, 11.766], [8.752, 8.837, 9.773], [9.0, 5.453, 12.602], [9.409, 6.617, 11.632], [0.946, 1.65, 8.357], [9.359, 7.46, 9.06], [2.76, 8.645, 8.126], [5.966, 1.224, 9.615], [2.901, 5.976, 17.155], [8.089, 6.135, 5.488], [7.242, 4.876, 6.135], [6.268, 8.679, 11.205], [4.448, 1.891, 9.665], [5.395, 0.413, 13.452], [6.336, 0.711, 5.233], [3.728, 7.867, 10.645], [2.698, 5.484, 10.613], [6.229, 2.314, 7.272], [2.71, 2.692, 15.359], [1.57, 4.713, 13.097], [0.662, 1.818, 6.746], [0.393, 9.435, 6.139], [3.767, 2.085, 8.206], [6.037, 2.273, 5.674], [2.039, 2.406, 6.17], [8.977, 3.139, 7.943], [6.831, 1.205, 8.272], [9.62, 0.698, 11.919], [0.237, 0.528, 5.84], [6.647, 10.227, 7.651], [4.456, 2.57, 5.533], [3.451, 2.866, 6.789], [7.81, 9.064, 11.09], [1.895, 8.942, 5.697], [2.267, 4.32, 11.669], [9.952, 2.892, 6.661], [6.951, 3.549, 5.163], [3.434, 4.455, 7.071], [9.718, 8.455, 5.545], [8.378, 7.651, 6.08], [4.771, 3.436, 10.06], [1.548, 3.208, 10.715], [3.227, 8.516, 6.552], [8.089, 0.117, 11.595], [0.407, 7.276, 11.7], [8.639, 8.773, 16.389], [3.613, 6.975, 6.224], [6.458, 3.532, 12.164], [5.242, 5.732, 11.132], [6.135, 9.835, 6.154], [8.961, 6.288, 10.103], [0.512, 7.299, 8.99], [10.298, 9.758, 12.35], [0.296, 9.447, 7.752], [5.799, 5.492, 6.529], [5.17, 4.089, 11.468], [1.375, 9.375, 10.292], [0.959, -0.351, 21.68], [4.793, 8.403, 21.2], [6.184, 6.626, 19.589], [-0.41, -0.347, 23.152], [0.702, 6.777, 19.664], [8.796, 1.399, 22.78], [0.958, 6.649, 21.678], [8.796, 8.397, 22.782], [3.754, 3.856, 12.338], [8.017, 0.52, 15.194], [8.281, 3.47, 14.746], [9.433, 1.655, 13.165], [4.839, 6.652, 23.159], [6.706, 4.741, 19.069], [7.65, -0.351, 23.208], [1.921, 3.218, 17.103], [2.07, 1.399, 21.396], [-0.156, 5.057, 19.06], [6.609, 5.242, 17.149], [1.056, 8.65, 17.397], [-0.409, 6.652, 23.153], [7.65, 3.15, 23.207], [3.543, 8.398, 22.784], [6.207, 6.649, 21.685], [6.417, 8.432, 17.642], [-0.457, 4.905, 21.195], [7.694, 7.103, 16.912], [7.318, 1.399, 21.396], [7.906, 6.269, 15.088], [6.066, -0.349, 19.585], [9.226, 9.076, 14.501], [0.958, 3.149, 21.679], [4.999, 8.312, 19.026], [7.65, 6.648, 23.209], [4.839, -0.349, 23.157], [7.319, 4.9, 21.396], [5.912, 1.335, 17.413], [6.693, 4.523, 15.254], [7.321, 8.398, 21.396], [4.839, 3.151, 23.159], [3.542, 4.898, 22.785], [8.545, 4.207, 18.946], [0.625, 3.148, 19.359], [3.543, 1.398, 22.786], [7.425, -0.034, 17.095], [0.275, 3.722, 15.985], [-0.456, 8.403, 21.196], [4.792, 4.904, 21.201], [2.929, -0.304, 15.951], [-0.41, 3.15, 23.151], [2.398, 3.15, 23.207], [5.648, 9.954, 15.818], [0.747, 1.374, 17.351], [4.882, 1.237, 19.087], [3.274, 1.773, 17.911], [6.208, -0.352, 21.685], [3.692, 9.9, 18.878], [3.672, 7.082, 18.043], [9.154, 6.74, 18.196], [2.398, -0.351, 23.207], [2.123, -0.156, 17.729], [-0.457, 1.404, 21.194], [2.072, 8.399, 21.392], [0.813, -0.254, 19.506], [8.795, 4.899, 22.781], [6.207, 3.15, 21.685], [4.792, 1.404, 21.201], [9.939, 1.304, 18.96], [5.881, 3.038, 19.566], [2.397, 6.649, 23.206], [-0.256, 8.442, 18.888], [2.07, 4.899, 21.394], [7.171, 8.837, 13.984], [1.886, 8.522, 15.004], [3.466, 4.554, 14.531], [2.574, 6.38, 15.563], [7.143, 1.91, 13.427], [8.669, 1.628, 17.459], [8.45, 7.893, 12.119], [5.478, 2.991, 14.867], [9.813, 1.752, 15.499], [8.872, 9.979, 18.748], [6.352, 7.064, 12.926], [4.411, 1.347, 15.796], [-0.076, 7.485, 14.524], [3.678, 4.548, 16.87], [1.545, 5.237, 17.804], [2.216, 9.0, 12.786], [10.11, 5.226, 14.43], [4.756, 8.399, 13.674], [4.2, 9.627, 11.696], [0.186, -0.268, 15.024]]}, "notes_on_the_results": {"known_limit": "Where our DFT code holds a lanthanide's 4f shell in the core, it uses pslibrary's PAW files with an added f projector. That projector was set by agreement with VASP, so a repeat in VASP isn't wholly independent. "}, "run_times": ["melt and quench of 2 cells with the learned potential PET-MAD, 64 runs (164 atoms): 3,044 to 5,144 s each on 4 vCPUs (AMD EPYC).", "r²SCAN relaxation in our DFT code, 128 runs (164 atoms): 127 to 1,263 s each on 16 vCPUs (AMD EPYC, Intel Xeon).", "HSE06 single point in our DFT code, 4 runs (164 atoms): 567 to 900 s each on 16 vCPUs (AMD EPYC)."]}